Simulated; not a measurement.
{"formula": "Tl2NpPu2S6", "space_group": "C2/m", "property": "refractive index and optical absorption", "method": {"name": "r²SCAN+rVV10 by independent particles, moved to HSE06's gap, without excitons, local fields, phonons or spin–orbit coupling", "program": "dft", "known_error": "We have no test on magnets, and in our tests on 54 other crystals with direct gaps over 1.2 eV, it missed the refractive index measured below the gap by 3% on average."}, "notes": ["Spin–orbit coupling, which is left out, splits a partly filled f shell, and may change the gap and this spectrum markedly.", "The onsets share the error of HSE06's gap. We have no test on such magnets, and in our tests on four magnetic dioxides of actinides HSE06 missed the measured gap by 0.3 eV on average.", "Coordinates of k are in the reciprocal axes of the conventional cell.", "The remaining notes are on the crystal's structure and ground state.", "A partly filled 5f shell has several states in r²SCAN, and a calculation can end in one that is up to 0.1 eV per atom above the lowest, with another gap and another ranking of the magnetic orders.", "The ground state's moments on neptunium and plutonium are the spins alone, without the orbital moments that spin–orbit coupling brings. The real moments on neptunium and plutonium, and their order, may be quite different, or they may vanish.", "r²SCAN puts the filled 5f levels of neptunium and plutonium too high and the empty ones too low, so the real gap may be much wider than r²SCAN's.", "r²SCAN+rVV10 can choose the wrong magnetic order, or give one to a crystal that really has none."], "caution": "The crystal's structure or ground state is in some doubt; see the notes after the results.", "values": {"refractive_index_at_long_wavelengths": 2.59, "electronic_permittivity": 6.69, "refractive_index_at_589_nm": 3.26, "refractive_index_at_589_nm_by_polarisation": {"nearly perpendicular to the ab plane": 2.49, "along b": 3.75, "at 4° from a": 3.53}, "birefringence_at_long_wavelengths": 0.345, "birefringence_at_589_nm": 1.258, "abbe_number": null, "onset_of_direct_absorption_at_1_per_μm_eV": 1.85, "onset_above_band_gap_eV": 0.04, "onset_of_direct_absorption_at_10_per_μm_eV": 2.05, "direct_absorption_at_589_nm_per_μm": 19, "efficiency_of_an_ideal_solar_cell_0.5_μm_thick_by_direct_absorption_percent": 25.3}, "structure": {"cell": {"a": 7.09, "b": 12.168, "c": 7.722, "beta": 108.01}, "sites": [["Tl", "4g", 0, 0.1691, 0], ["Np", "2c", 0, 0, 0.5], ["Pu", "4h", 0, 0.3338, 0.5], ["S", "4i", 0.255, 0, 0.3022], ["S", "8j", 0.2284, 0.1638, 0.6967]], "relaxed_in": "r²SCAN+rVV10", "starting_structure": "a calculated one from the Alexandria database"}, "ground_state": {"method": "r²SCAN+rVV10", "program": "dft", "energy_above_hull_meV_per_atom": 46, "magnetic_order": "ferromagnetic", "kind_of_order_is_decided_in_this_method": false}, "notes_on_the_results": {"notes": ["Every transition is moved up by 1.25 eV, which makes the least direct gap 1.85 eV, as in HSE06. The band gap in HSE06 is 1.80 eV, and without phonons nothing is absorbed between the two.", "The transition across r²SCAN+rVV10's least direct gap, at a point near k = (0.17, 0, −0.17), is weak: its Kane energy 2|p|²/m is 0.02 eV, as a mean over polarisations. The first transition at that point whose mean Kane energy is 1 eV or more lies 2.90 eV higher.", "Some polarisation reaches 1 per μm at 1.85 eV, and at 1.98 eV all of them do, a spread of 0.13 eV. The first polarisation lies at 5° from a and the last perpendicular to the ab plane, 85° apart.", "Up to 9 eV, the mean ε₂, smoothed by 0.1 eV, has peaks of 5.1 at 2.2 eV and 9.7 at 6.8 eV.", "Light of 589 nm lies above the direct gap, so the index there is the real part of a complex one, which we haven't tested and which can change fast with the wavelength. The mean index doesn't rise from 656 nm to 486, where it is 3.09 and 2.52, so it has no Abbe number.", "Sunlight (AM1.5G) offers 19.6 mA/cm² above the band gap of 1.80 eV, of which a film 500 nm thick on a mirror, with no reflection at its front, absorbs 18.3. With only the radiative loss of a perfect absorber with that gap, a film's efficiency would be 25.3%. That is as uncertain as the absorption near the edge.", "The shift exceeds the gap that it corrects, so the strength of the absorption near the edge is uncertain. Where that absorption is strong, the index is uncertain too, even at long wavelengths. In a magnet one shift for all transitions is crude, and those within an ion's own shell, which colour many such crystals, are missing. With Tl, Np and Pu, spin–orbit coupling could lower the edge by anything from almost nothing to about 1.2 eV, and no value from this spectrum is corrected for that. If p, d or f levels of Tl, Np and Pu form a band edge, spin–orbit coupling mixes them, which can brighten a weak or forbidden transition, though not one that parity forbids, and can shrink the spread between polarisations. r²SCAN+rVV10 misplaces the f levels of Np and Pu, so the transitions from or to them are unreliable.", "The remaining notes are on the crystal's structure and ground state.", "The magnetic order is undecided, since the states that were compared may fill their orbitals differently."]}, "run_times": {"this_property": ["HSE06 single point with band energies, 2 runs (11 atoms, 3×3×3 k-mesh, bands at 11 k-points, spin-polarised): 7.2 to 12 min each on 16 vCPUs (Intel Xeon).", "PBEsol+U single point, 2 runs (11 atoms, 8 k-points, spin-polarised): 13 to 37 s each on 4 vCPUs (Intel Xeon).", "PBEsol+U search for the lowest filling of the orbitals (11 atoms, 8 k-points, spin-polarised, light settings): 93 s on 4 vCPUs (Intel Xeon).", "r²SCAN+rVV10 single point with independent-particle optics, 2 runs (11 atoms, 135 k-points, spin-polarised): 5.7 min (1 k-point for the optics, 54 empty bands) and 12 min (93 empty bands, k·p interpolation between the k-points) on 16 vCPUs (Intel Xeon).", "Together these used 9.9 vCPU-hours."]}}